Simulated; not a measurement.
{"formula": "La5SnGe2", "space_group": "I4/mcm", "property": "Mössbauer parameters", "of": {"nucleus": "119Sn"}, "method": {"name": "r²SCAN", "program": "dft", "known_error": "These runs use the DFT code's usual PAW data, as the ground state did."}, "notes": ["The parameters are for atoms at rest. Velocities are for the γ ray of 23.87 keV. The splitting has the sign of eQVzz, for the excited level's tabulated quadrupole moment Q of −132 mb (Stone, IAEA, INDC(NDS)-0833, 2021).", "The hyperfine field rests on the calculated magnetic order, leaves out its orbital and dipolar parts, and isn't given as a value. At Sb in Pd₂MnSb it was 15% too large (Phys. Rev. C 13, OSTI 7362589).", "The isomer shift is against CaSnO₃ or SnO₂, from the density at the nucleus by a straight line that is fitted to the measured shifts of 27 sites. How well it ranks similar crystals hasn't been tested.", "Spin–orbit coupling is left out, which can move the gradients at and beside Sn. In our tests it moved some heavy elements' by next to nothing, and Bi's in Bi₂Se₃ by over half.", "The gradients are those of the magnetic state, whose order, uneven filling of the orbitals or slight distortion can give a site a gradient or an asymmetry that the structure's symmetry forbids.", "The remaining notes are on the crystal's structure and ground state.", "r²SCAN can give a metal moments that are too large, or that the real one lacks, and can choose the wrong order."], "values": {"sites": {"Sn": {"isomer_shift_mm_per_s": 1.81, "quadrupole_splitting_mm_per_s": 0.1, "Vzz_1e21_V_per_m2": -1.16, "asymmetry": 0, "Vzz_axis": "along c (towards a neighbouring La)", "contact_hyperfine_field_T": null}}}, "structure": {"cell": {"a": 8.372, "c": 14.426}, "sites": [["La", "4c", 0, 0, 0], ["La", "16l", 0.1576, 0.6576, 0.1406], ["Sn", "4a", 0, 0, 0.25], ["Ge", "8h", 0.3523, 0.8523, 0]], "relaxed_in": "r²SCAN", "starting_structure": "a calculated one from the Alexandria database"}, "ground_state": {"method": "r²SCAN", "program": "dft", "energy_above_hull_meV_per_atom": 14, "magnetic_order": "ferromagnetic", "kind_of_order_is_decided_in_this_method": false}, "notes_on_the_results": {"notes": ["At Sn the calculation gives a contact hyperfine field of −1.6 T, counted as positive along the crystal's net spin moment."]}, "run_times": {"this_property": ["r²SCAN single point with electric field gradients (16 atoms, 432 k-points, spin-polarised): 3.6 min on 16 vCPUs (Intel Xeon).", "r²SCAN single point with electric field gradients on a coarser k-mesh as a check (16 atoms, 200 k-points, spin-polarised): 7.3 min on 4 vCPUs (Intel Xeon).", "Together these used 87 vCPU-minutes."]}}